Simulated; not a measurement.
{"formula": "Cs2CdBr2Cl2", "space_group": "I4/mmm", "property": "spin–orbit splittings at the band edges", "method": {"name": "r²SCAN with spin–orbit coupling", "program": "dft", "known_error": "In our tests on 11 semiconductors with no atom heavier than tellurium, r²SCAN's split-off energies were typically 5% under the measured ones (in Carrier and Wei, arXiv:cond-mat/0403409), while its gaps are usually too narrow, and its spin splittings have had only one test against measurement (Sakano et al., arXiv:1205.3005)."}, "notes": ["The bands, and so the gap, were made self-consistent with spin–orbit coupling, with no atom moved.", "The crystal has an inversion, which with time reversal keeps every level twofold, so no band's spins are split.", "Coordinates of k are in the reciprocal axes of the conventional cell.", "The remaining notes are on the crystal's structure and ground state.", "The gap of a halide in r²SCAN+rVV10 is typically 25 to 35% too narrow, by our tests."], "values": {"r²SCAN_gap_without_the_coupling_eV": 3.44, "r²SCAN_gap_with_the_coupling_eV": 3.35, "valence_top_at": "zone-boundary point k = (0.5, 0.5, 0)", "conduction_bottom_at": "Γ", "valence_spin_splitting_meV": 0, "valence_spin_splitting_coefficient_α_eV_Å": 0, "conduction_spin_splitting_meV": 0, "conduction_spin_splitting_coefficient_α_eV_Å": 0}, "structure": {"cell": {"a": 5.288, "c": 17.422}, "sites": [["Cs", "4e", 0, 0, 0.3632], ["Cd", "2a", 0, 0, 0], ["Br", "4e", 0, 0, 0.1569], ["Cl", "4c", 0, 0.5, 0]], "relaxed_in": "r²SCAN+rVV10", "starting_structure": "a calculated one, made by putting other elements into a structure from the Materials Project or the Crystallography Open Database and relaxing it with the learned potential PET-OMat"}, "ground_state": {"method": "r²SCAN+rVV10", "program": "dft", "energy_above_hull_meV_per_atom": 0, "magnetic_order": "none"}, "notes_on_the_results": {"notes": ["Without the coupling, neither edge is a threefold level that lies clear of the other bands, so no split-off energy is given."]}, "run_times": {"this_property": ["r²SCAN single point, 2 runs (7 atoms): 6 s (36 k-points) and 8 s (147 k-points) on 4 vCPUs (AMD EPYC).", "r²SCAN single point with band energies, 2 runs (7 atoms, 36 k-points): 8 s (bands at 27 k-points) and 11 s (bands at 50 k-points) on 4 vCPUs (AMD EPYC).", "r²SCAN+SOC single point with band energies (7 atoms, 36 k-points, with a search for the band edges over many further k-points): 5 s on 16 vCPUs (AMD EPYC).", "Together these used 3.5 vCPU-minutes."]}}